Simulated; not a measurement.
{"formula": "Li4SeO5", "space_group": "C2/c", "property": "spin–orbit splittings at the band edges", "method": {"name": "r²SCAN with spin–orbit coupling", "program": "dft", "known_error": "In our tests on 11 semiconductors with no atom heavier than tellurium, r²SCAN's split-off energies were typically 5% under the measured ones (in Carrier and Wei, arXiv:cond-mat/0403409), while its gaps are usually too narrow, and its spin splittings have had only one test against measurement (Sakano et al., arXiv:1205.3005)."}, "notes": ["The bands, and so the gap, were made self-consistent with spin–orbit coupling, with no atom moved.", "The crystal has an inversion, which with time reversal keeps every level twofold, so no band's spins are split.", "Coordinates of k are in the reciprocal axes of the conventional cell.", "The remaining notes are on the crystal's structure and ground state.", "The gap in r²SCAN is typically 20 to 30% too narrow, by our tests."], "caution": "The crystal's structure or ground state is in some doubt; see the notes after the results.", "structure": {"cell": {"a": 8.692, "b": 5.725, "c": 7.797, "beta": 98.22}, "sites": [["Li", "8f", 0.1063, 0.1717, 0.4432], ["Li", "8f", 0.1984, 0.3354, 0.1464], ["Se", "4e", 0, 0.6714, 0.25], ["O", "4e", 0, 0.3711, 0.25], ["O", "8f", 0.0889, 0.1785, 0.9265], ["O", "8f", 0.178, 0.3288, 0.6596]], "relaxed_in": "r²SCAN", "starting_structure": "a calculated one from the Materials Project"}, "values": {"r²SCAN_gap_without_the_coupling_eV": 3.47, "r²SCAN_gap_with_the_coupling_eV": 3.47, "valence_top_at": "near k = (0.39, 0, 0.11)", "conduction_bottom_at": "Γ", "valence_spin_splitting_meV": 0, "valence_spin_splitting_coefficient_α_eV_Å": 0, "conduction_spin_splitting_meV": 0, "conduction_spin_splitting_coefficient_α_eV_Å": 0}, "ground_state": {"method": "r²SCAN", "program": "dft", "energy_above_hull_meV_per_atom": 0, "magnetic_order": "none"}, "notes_on_the_results": {"notes": ["Without the coupling, neither edge is a threefold level that lies clear of the other bands, so no split-off energy is given.", "The remaining notes are on the crystal's structure and ground state.", "Learned potentials relaxed some other structures of this formula and put them higher, and DFT didn't calculate them, so one may still be lower."]}, "run_times": {"this_property": ["r²SCAN+SOC single point with band energies (20 atoms, 48 k-points, with a search for the band edges over many further k-points): 11 s on 16 vCPUs (AMD EPYC)."]}}